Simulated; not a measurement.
{"film": "amorphous In–Ga–Zn oxide (In:Ga:Zn = 1:3:2)", "defect": "one added H", "method": "Plane-wave PAW DFT in VASP 6.6.1, with the potentials In_d, Ga_d_GW, Zn, O and H, at 450 eV, in a periodic amorphous cell of about 72 metal atoms, made self-consistent at the one k-point (¼, ¼, ¼). Each run begins with a rough one in PBEsol, which in a charged cell gives a BRMIX warning, as it starts from neutral atoms. Every run is a single point at a structure that r²SCAN relaxed in our DFT code, in a cell that a learned potential had quenched. A defect's structure is a minimum from a search about one site. It needn't be the lowest there, nor its charge the stable one. The cell has one defect for about 100 O, and a uniform background cancels any charge. Its O are matched to the perfect film's by the least movement, which also names any vacant site, and a distance from the defect is from the nearest of that site and its H. The O K edge is the absorption of X-rays by one O's 1s electron, in the dipole approximation, as the mean of three polarisations. The cell is made self-consistent, without spin, with a whole 1s electron or half of one taken from that O and from the cell, in the meta-GGA r²SCAN or LAK. With that density held, the empty levels are found at four special k-points. A line's energy is its level, plus the cost in total energy of the whole hole in the same functional, plus one constant for each method, which puts crystalline ZnO's highest peak at 537.6 eV, the median of seven published spectra, which span 1.1 eV. Lines are Gaussians, 1 eV wide at half height, and there are no vibrations or excitations of a second electron. Everything is for 528 to 548 eV. The edge is where the cross-section first reaches 0.25 Mb, the mean energy is weighted by it, and a peak is a maximum that stands out by 3% of the highest. An initial-state shift is the depth of r²SCAN's 1s level with no hole, less the mean in the perfect cell. For that, the levels of the half of the atoms that lie furthest from the defect are aligned with the perfect cell's. The O is the hydroxyl's, or at a vacancy the one within 4 Å whose level the vacancy changes most, up or down. It's compared with the O at the same site of the perfect film. A film's spectrum would be the mean over all its O. The initial-state shifts aren't corrected for the charged defect's periodic images or background. In, Ga and Zn count as bonded to O within 2.65, 2.35 and 2.5 Å, and to H within 2.45, 2.2 and 2.25, and H to O within 1.3.", "film's_making": "The film is modelled by 8 cubic, periodic and stoichiometric cells of 168 atoms, with no surface and no hydrogen of their own. A learned potential cooled each from a melt, at 10 K/ps from 1,900 to 700 K, at no pressure. r²SCAN relaxed the cells to zero pressure, though a cube keeps a shear stress of about 1 GPa, and aged them: it put a vacancy (neutral, and +2) or a proton at each O, or a hydride beside each metal atom, relaxed, undid that and relaxed again, and kept any form that was over 0.04 eV lower with no O–O or metal–metal bond. A wider search can still find lower ones. A sputtered or ALD film isn't made so, and its structure may differ.", "known_errors": "At three sites in r²SCAN with a whole hole, a 3×3×3 mesh in place of the four k-points changed the cross-section by 1% on average, and moved the edge and peaks by at most 0.1 eV, though a faint peak can come or go. No larger cell was tried, and no second code has repeated a spectrum.", "lab_check": "Six measured peaks of crystalline β-Ga₂O₃, In₂O₃ and Mg(OH)₂ were compared with our nearest ones. On the scale that we had fixed beforehand, from the highest peaks of ZnO and MgO, r²SCAN's with a whole hole were 1.0 eV off on average, or 30% of the peaks' spacing, which misses our bar of 15%. That matched different peaks of MgO, so after seeing the spectra we set the scale here on ZnO alone. On it the miss is 0.5 eV (15%) with a whole hole in either functional, which is no fresh test. Half a hole does as well on the oxides, but gives no separate first peak in the hydroxide. The heights weren't checked, and we found no measured spectrum of a film like these or of a defect.", "series": "O K edges: added H atoms in amorphous In–Ga–Zn oxide (In:Ga:Zn = 1:3:2)", "cell": {"name": "cell 6, site 122", "atoms_with_no_defect": "In12 Ga36 Zn24 O96", "side_Å": 12.77, "film's_density_g/cm³": 5.48}, "charge": "+1", "hydrogen_is": "a hydroxyl", "atoms_within_4_Å_of_the_defect_or_described_below,_by_their_numbers_in_this_cell,_xyz_in_Å": "H 168: 0.00 0.00 0.00; O 112: 0.97 -0.06 -0.24; O 81: -1.58 -0.38 0.13; Ga 34: 0.73 -1.43 -1.61; Zn 54: -1.18 -0.44 2.07; Zn 71: 2.11 -0.27 1.38; O 87: 0.48 0.65 2.46; Zn 48: 1.33 1.56 -1.72; Ga 13: -2.66 0.72 -0.87; O 108: 0.82 -0.02 -2.81; O 122: -0.87 -2.27 -1.89; Zn 50: -2.37 -1.99 -0.61; O 88: -0.52 -2.32 2.23; O 105: -2.00 2.32 -1.39; Ga 30: 0.34 2.56 2.33; O 142: -1.05 3.14 1.29; O 115: 1.87 -2.82 -1.27; Ga 32: -0.91 3.46 -0.53; O 111: 0.75 3.30 -1.30; O 117: 3.61 -1.33 0.26; O 121: -2.52 0.92 2.80; O 94: -2.75 0.14 -2.73", "about_this_form": ["The film doesn't go back once this defect is undone, so its changes include a lasting rearrangement."], "O": "atom 112", "is": "a hydroxyl's O", "neighbours_(and_how_many_O_each_metal_has)": "Ga at 1.95 Å (4 O), Zn at 2.00 Å (5 O), Zn at 2.22 Å (4 O); H at 1.003 Å", "from_the_defect_Å": 1.0, "in_the_perfect_film": "Ga at 1.87 Å (4 O), Zn at 1.95 Å (5 O), Zn at 2.12 Å (4 O), Zn at 2.15 Å (4 O)", "moved_from_there_Å": 0.19, "initial-state_shift_in_r²SCAN_eV": 1.25, "of_which_the_change_from_the_perfect_film_eV": 0.95, "absorption_in_the_perfect_film": {"cross-section_in_Mb_at_every_0.5_eV_from_528_eV": {"r²SCAN, whole hole": "0.00 0.00 0.00 0.00 0.00 0.00 0.01 0.03 0.10 0.26 0.48 0.77 1.18 1.47 1.44 1.17 0.86 0.77 0.77 0.70 0.61 0.57 0.55 0.50 0.47 0.46 0.43 0.40 0.39 0.35 0.34 0.36 0.40 0.45 0.49 0.50 0.42 0.36 0.31 0.28 0.32", "r²SCAN, half a hole": "0.00 0.00 0.00 0.00 0.00 0.00 0.02 0.06 0.15 0.25 0.36 0.55 0.86 1.26 1.56 1.43 1.20 1.09 1.02 0.91 0.79 0.73 0.68 0.66 0.66 0.62 0.56 0.53 0.48 0.43 0.41 0.45 0.47 0.51 0.58 0.56 0.50 0.41 0.34 0.35 0.38", "LAK, whole hole": "0.00 0.00 0.00 0.00 0.00 0.00 0.01 0.03 0.12 0.30 0.54 0.84 1.23 1.44 1.36 1.07 0.81 0.75 0.72 0.64 0.58 0.56 0.53 0.48 0.45 0.44 0.40 0.38 0.37 0.34 0.32 0.35 0.39 0.44 0.48 0.48 0.40 0.36 0.30 0.28 0.32"}, "peaks_in_eV_(and_Mb)": {"r²SCAN, whole hole": "534.7 (1.49), 545.3 (0.50)", "r²SCAN, half a hole": "535.1 (1.57), 545.1 (0.58)", "LAK, whole hole": "534.6 (1.45), 545.2 (0.49)"}, "edge_eV": {"r²SCAN, whole hole": 532.48, "r²SCAN, half a hole": 532.49, "LAK, whole hole": 532.38}, "mean_energy_eV": {"r²SCAN, whole hole": 538.53, "r²SCAN, half a hole": 538.85, "LAK, whole hole": 538.46}}, "absorption_with_the_defect": {"cross-section_in_Mb_at_every_0.5_eV_from_528_eV": {"r²SCAN, whole hole": "0.00 0.00 0.00 0.00 0.00 0.00 0.00 0.00 0.00 0.00 0.02 0.08 0.23 0.48 0.80 1.16 1.35 1.31 1.10 0.92 0.83 0.80 0.84 1.03 1.10 0.90 0.74 0.63 0.55 0.51 0.50 0.47 0.38 0.34 0.38 0.44 0.52 0.55 0.51 0.45 0.42", "r²SCAN, half a hole": "0.00 0.00 0.00 0.00 0.00 0.00 0.00 0.00 0.00 0.01 0.04 0.11 0.21 0.31 0.50 0.84 1.20 1.33 1.20 1.04 0.90 0.75 0.66 0.69 0.80 0.99 1.16 1.12 0.97 0.87 0.85 0.70 0.51 0.47 0.51 0.57 0.64 0.67 0.61 0.55 0.50", "LAK, whole hole": "0.00 0.00 0.00 0.00 0.00 0.00 0.00 0.00 0.00 0.00 0.02 0.07 0.23 0.49 0.83 1.17 1.35 1.31 1.09 0.88 0.77 0.75 0.80 1.01 1.09 0.87 0.72 0.63 0.53 0.49 0.48 0.47 0.39 0.33 0.36 0.43 0.50 0.55 0.52 0.45 0.42"}, "peaks_in_eV_(and_Mb)": {"r²SCAN, whole hole": "536.1 (1.37), 539.8 (1.11), 546.5 (0.55)", "r²SCAN, half a hole": "536.4 (1.34), 541.1 (1.17), 546.4 (0.67)", "LAK, whole hole": "536.1 (1.36), 539.8 (1.10), 546.5 (0.55)"}, "edge_eV": {"r²SCAN, whole hole": 534.04, "r²SCAN, half a hole": 534.23, "LAK, whole hole": 534.05}, "mean_energy_eV": {"r²SCAN, whole hole": 539.85, "r²SCAN, half a hole": 540.5, "LAK, whole hole": 539.83}}, "change_from_the_perfect_film_eV": {"edge": {"r²SCAN, whole hole": 1.56, "r²SCAN, half a hole": 1.73, "LAK, whole hole": 1.67}, "mean energy": {"r²SCAN, whole hole": 1.31, "r²SCAN, half a hole": 1.65, "LAK, whole hole": 1.37}}, "run_times": ["r²SCAN ground state, with core levels and field gradients, in VASP, 2 runs (168 to 169 atoms): 690 to 1,169 s each on 16 vCPUs (AMD EPYC).", "r²SCAN single point with a core hole, and its absorption at that density, in VASP, 2 runs (168 to 169 atoms): 2,604 to 3,447 s each on 16 vCPUs (AMD EPYC).", "r²SCAN single point with half a core hole, and its absorption at that density, in VASP, 2 runs (168 to 169 atoms): 1,452 to 1,810 s each on 16 vCPUs (AMD EPYC, Intel Xeon).", "LAK single point with a core hole, and its absorption at that density, in VASP, 2 runs (168 to 169 atoms): 2,311 to 3,259 s each on 16 vCPUs (AMD EPYC, Intel Xeon).", "LAK ground state, with core levels and field gradients, in VASP, 2 runs (168 to 169 atoms): 613 to 907 s each on 16 vCPUs (AMD EPYC, Intel Xeon)."]}